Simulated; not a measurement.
{"formula": "Sr2MgTeO6", "space_group": "C2/m", "property": "point defect", "of": {"defect": "O vacancy", "site": ["O", "8j", 0.024, 0.2584, 0.2842]}, "method": {"name": "r²SCAN supercell at one k-point, searched from several starting structures in PBEsol, corrected for its size, and set against HSE06's band edges", "program": "VASP 6.6.1, with our DFT code for the band edges and the permittivity, and pydefect 0.10.1 for the correction", "known_error": "Seven anion vacancies' levels were 0.6 eV from measured ones on average; formation energies were 0.5 eV off for Schottky and Frenkel pairs, nearly all in halides, and a like calculation of neutral oxygen vacancies was 0.8 eV off."}, "notes": ["The remaining notes are on the crystal's structure and ground state.", "The gap in r²SCAN is typically 20 to 30% too narrow, by our tests."], "caution": "Some of these results are doubtful; see the notes after them.", "structure": {"cell": {"a": 9.694, "b": 5.596, "c": 5.63, "beta": 125.43}, "sites": [["Sr", "4i", 0.2499, 0, 0.7481], ["Mg", "2a", 0, 0, 0], ["Te", "2d", 0, 0.5, 0.5], ["O", "4i", 0.2594, 0, 0.2133], ["O", "8j", 0.024, 0.2584, 0.2842]], "relaxed_in": "r²SCAN", "starting_structure": "a calculated one from the Materials Project"}, "values": {"host_band_gap_eV": 4.58, "stable_charges": [2, 1, 0], "further_charges_may_be_stable": true, "transition_levels": [{"charges": "+2/+1", "above_valence_band_eV": 2.03, "below_conduction_band_eV": 2.55}, {"charges": "+1/0", "above_valence_band_eV": 2.26, "below_conduction_band_eV": 2.32}], "formation_energy_with_fermi_level_at_valence_band_top_eV": {"+2": -2.84, "+1": -0.81, "0": 1.46}, "formation_energy_with_fermi_level_in_mid_gap_eV": 1.46, "growth_for_these_energies": {"favours_the_defect": "most", "chemical_potentials_from_elements_at_0_K_eV": {"O": -2.35}, "in_equilibrium_with": ["solid Sr₃TeO₆ from the Materials Project", "solid MgO from the Materials Project", "solid SrTe from the Materials Project"]}, "opposite_growth": {"chemical_potentials_from_elements_at_0_K_eV": {"O": -1.1}, "in_equilibrium_with": ["O₂ gas at 1000 K and 1 bar"], "adds_to_formation_energy_eV": 1.25}, "unpaired_electrons": {"+2": 0, "+1": 1, "0": 0}, "capture_of_a_carrier": {"charge_before": 1, "captures": "electron", "zero_phonon_line_eV": 2.32, "relaxation_energy_eV": 1.33, "mean_phonon_energy_meV": 61, "huang_rhys_factor": 21.8, "classical_barrier_to_nonradiative_capture_eV": 0.19, "emission_peak_if_radiative_eV": 0.99, "emission_width_at_300_K_eV": 0.74}}, "ground_state": {"method": "r²SCAN", "program": "our DFT code", "energy_above_hull_meV_per_atom": 0, "magnetic_order": "none"}, "notes_on_the_results": {"notes": ["Charges from +2 to 0 were calculated, in a supercell of 60 atoms whose images lie 9.7 Å apart. There, at one mean-value k-point, away from Γ, VASP relaxed eight defect structures with PBEsol, and then, with r²SCAN, the best at each charge that the defect held. A relaxation stops, often at its first step in the second functional, once it is predicted to gain under 4 meV more in the first or 8 meV in the second, and that gain is counted. One that runs out of steps may have up to 50 meV left. The size correction (after Kumagai and Oba) uses a static permittivity of 12.9 to 15.8 by axis. Of two sites it is on the one that is lowest at a charge of +2, by 0.07 eV in PBEsol. Its other charges were started only there, and on another site its levels may differ.", "Aligned by the mean electrostatic potential, HSE06's valence-band top lies 0.84 eV below r²SCAN's, and its conduction-band bottom 0.27 eV above r²SCAN's, whose gap is 3.47 eV with the supercell's settings. These values leave out spin–orbit coupling, which hardly changes the ground state's gap. Unless it is said below, a deep level stays put while those edges move, so its depth changes by that edge's shift.", "At a charge of +2, its nearest Te (at first 1.92 Å away) moves about 0.15 Å outwards, and its nearest Mg (at first 2.07 Å away) moves about 0.2 Å outwards. At a charge of +1, with one unpaired electron and 90% of the atoms' spin on one Te and four O, its nearest Te (at first 1.92 Å away) moves by under 0.05 Å on average, and its nearest Mg (at first 2.07 Å away) moves about 0.15 Å outwards. At a charge of 0, its nearest Te (at first 1.92 Å away) moves about 0.15 Å inwards, and its nearest Mg (at first 2.07 Å away) moves about 0.1 Å outwards.", "At a charge of +1 the defect can capture an electron from the conduction-band bottom, which frees 2.32 eV. The atoms then move, by 2.9 amu^½ Å in mass-weighted distance, and give 1.33 eV to phonons, so the emission peaks at 0.99 eV. Of that relaxation, 0.44 eV is the correction for the cell's size, mostly for the ions' polarisation beyond it. The motion and its forces are only those within the cell. By the forces that set off that motion, the phonons' mean energy is 61 meV, and so the Huang–Rhys factor is 22. That makes the band 0.67 eV wide at half its height in the cold, and 0.74 eV at 300 K. The two states' parabolas cross 0.19 eV up, which is the classical barrier to capture without light. Any error in HSE06's gap passes into these energies. Stiff modes rule the phonons' mean energy, so the Huang–Rhys factor is a lower bound. The electron is taken from its band's edge, though by this method it first traps itself in this crystal, by 0.31 eV, which would lower the zero-phonon line by as much. In our tests in GaN, this method's emission peaks were 0.15 to 0.9 eV too low.", "No run was made at a negative charge, since the search stops where PBEsol shows no level of the defect's own for more electrons, so such a state isn't ruled out.", "O₂ is taken as no richer than at 1000 K and 1 bar, and all else is at 0 K. With the Fermi level less than 1.42 eV above the valence-band top its energy is below zero, so it would form until it had pushed the Fermi level back.", "The charge +1 is stable by only 0.12 eV, which is within this method's error, so it may not be stable at all. HSE06 often makes so wide a gap too narrow, by a few tenths of an eV or, in the widest, by over 2 eV, so levels may lie further from one edge or both than is given, and one just inside the true gap may be missed. The edges' error also passes into the formation energies of charged states, and of those with a shallow or localised carrier."]}, "run_times": {"this_property": ["Our DFT code, r²SCAN single point (10 atoms, 4×4×4 k-mesh): 4 s on 4 vCPUs (Intel Xeon 6975P-C).", "Our DFT code, HSE06 single point with band energies (10 atoms, 48 k-points, bands at 2 k-points): 35 s on 16 vCPUs (AMD EPYC).", "Our DFT code, r²SCAN single point with band energies (10 atoms, 162 k-points, bands at 4 k-points): 7 s on 4 vCPUs (AMD EPYC).", "Our DFT code, r²SCAN DFPT Γ-point phonons, permittivity and Born charges with their ground state (10 atoms, 4×4×4 k-mesh, further k-points of its own for the field's response): 88 s on 4 vCPUs (Intel Xeon Platinum 8488C).", "pydefect, finite-size charge corrections, 8 runs: 2 to 3 s each on 4 vCPUs, summing to 18 s.", "Its runs, timed or not, include those on the perfect crystal, and any on an element, but not those behind its hull of competing phases."]}}